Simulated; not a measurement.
{"film": "amorphous InGaZnO₄ of low density (5.24 g/cm³)", "defect": "one added H", "method": "Plane-wave PAW DFT in VASP 6.6.1, with the potentials In_d, Ga_d_GW, Zn, O and H, at 450 eV, in a periodic amorphous cell of about 72 metal atoms, made self-consistent at the one k-point (¼, ¼, ¼). Each run begins with a rough one in PBEsol, which in a charged cell gives a BRMIX warning, as it starts from neutral atoms. Every run is a single point at a structure that r²SCAN relaxed in our DFT code, in a cell that a learned potential had quenched. A defect's structure is a minimum from a search about one site. It needn't be the lowest there, nor its charge the stable one. The cell has one defect for about 100 O, and a uniform background cancels any charge. Its O are matched to the perfect film's by the least movement, which also names any vacant site, and a distance from the defect is from the nearest of that site and its H. r²SCAN and LAK are meta-GGAs, and HSE06 is a screened hybrid. A quadrupole coupling, as NMR sees it, is C_Q = eQV_zz/h, where V_zz is the largest principal value in size of the electric field gradient at the nucleus, with the atoms at rest and no spin. η is that tensor's asymmetry, from 0 to 1, and near 1 the sign of C_Q means little. Q is 2.85783 for ²H, −25.58 for ¹⁷O, 772 for ¹¹⁵In, 107 for ⁷¹Ga and 122 for ⁶⁷Zn, in mb (Pyykkö, Mol. Phys. 116, 1328, 2018), the last good to 8%. The cores are frozen, so their polarisation is left out. The atoms described are any H, any hydroxyl's O, the nearest metal to any H on metal and, where electrons are trapped, the nearby metal or pair of metals whose spheres gain most s electrons in r²SCAN. Beside an H, those must also match the metals that hold the electrons in our DFT code. If that leaves no O or no metal, the most changed one is added, which is that within 4 Å whose 1s level the defect moves most, up or down. In, Ga and Zn count as bonded to O within 2.65, 2.35 and 2.5 Å, and to H within 2.45, 2.2 and 2.25, and H to O within 1.3.", "film's_making": "The film is modelled by 8 cubic, periodic and stoichiometric cells of 168 atoms, with no surface and no hydrogen of their own. A learned potential cooled each from a melt, at 10 K/ps from 1,900 to 700 K, in a swollen box that it then released, which left it less dense, with wider voids. r²SCAN relaxed the cells to zero pressure, though a cube keeps a shear stress of about 1 GPa, and aged them: it put a vacancy (neutral, and +2) or a proton at each O, or a hydride beside each metal atom, relaxed, undid that and relaxed again, and kept any form that was over 0.04 eV lower with no O–O or metal–metal bond. A wider search can still find lower ones. A sputtered or ALD film isn't made so, and its structure may differ.", "known_errors": "Against PySCF's r²SCAN with all electrons in 11 small molecules, the gradients at In, Ga and Zn were on average 10 to 12% too small with the usual potentials, and 2 to 4% with semicore ones, which free the next s and p shells. With either they were about 4% too small at O, and 3% too large at H. In four cells of amorphous InGaZnO₄, semicore potentials raised In's by 10%, Ga's by 9% and Zn's by 4%. No value here is corrected for that. In five defects' cells with the usual potentials, a cutoff of 600 eV or four k-points moved an element's in r²SCAN by under 1% on average. No larger cell was tried, and no second code has repeated a film.", "lab_check": "Against seven measured couplings of Zn, Ga and O in crystalline oxides and hydroxides, r²SCAN's median miss was 20%, which misses our bar of 15%, LAK's 20% and HSE06's 18%. r²SCAN's were 20 to 26% too small at three Ga, 43% at the one Zn, and up to 17% too large at three O. With semicore potentials, which we tried afterwards, its median miss was 18%. We found none at In or H, or in a film.", "series": "Quadrupole couplings: added H atoms in amorphous InGaZnO₄ of low density (5.24 g/cm³)", "cell": {"name": "cell 1, site 128", "atoms_with_no_defect": "In24 Ga24 Zn24 O96", "side_Å": 13.43, "film's_density_g/cm³": 5.24}, "charge": "−1", "hydrogen_is": "H on metal", "atoms_within_4_Å_of_the_defect_or_described_below,_by_their_numbers_in_this_cell,_xyz_in_Å": "H 168: 0.00 0.00 0.00; Zn 55: 1.26 0.08 -1.00; Zn 61: -1.48 -0.55 -0.69; O 152: -2.47 0.32 0.84; O 128: 2.55 0.55 0.57; O 89: -0.90 -2.47 -0.65; O 153: 0.67 2.78 0.21; O 139: 0.91 1.34 -2.39; O 84: -1.93 0.86 -1.98; Ga 46: 1.69 1.96 1.51; O 83: 2.09 -1.58 -1.53; In 16: -0.59 2.57 -1.64; O 104: -0.74 -2.08 2.21; Zn 50: 1.09 -2.89 -0.52; Zn 70: 2.62 -1.02 1.74; O 126: 0.52 1.84 2.91; In 22: -2.32 -0.79 2.58; Ga 26: -2.82 2.10 0.98; O 92: 1.89 -2.81 1.38; O 129: -1.92 3.32 -0.11", "about_this_form": ["This form came from a search for H on metal, which usually isn't the lowest at this charge: in r²SCAN a hydroxyl beside a metal–metal bond is often lower.", "The film doesn't go back once this defect is undone, so its changes include a lasting rearrangement."], "nuclei": [{"nucleus": "²H of atom 168", "is": "an H on metal", "neighbours_(and_how_many_O_each_metal_has)": "Zn at 1.61 Å (3 O), Zn at 1.72 Å (3 O); nearest O at 2.63 and 2.67 Å", "C_Q_MHz": {"r²SCAN": 0.06, "LAK": 0.062, "HSE06": 0.061}, "η": {"r²SCAN": 0.55, "LAK": 0.54, "HSE06": 0.56}}, {"nucleus": "¹⁷O of atom 128", "is": "the most changed O within 4 Å", "neighbours_(and_how_many_O_each_metal_has)": "Ga at 1.90 Å (4 O), Zn at 1.96 Å (4 O), Zn at 2.08 Å (3 O), In at 2.23 Å (5 O)", "from_the_defect_Å": 2.67, "in_the_perfect_film": "Ga at 1.82 Å (4 O), Zn at 1.87 Å (4 O), Zn at 1.88 Å (4 O)", "moved_from_there_Å": 0.54, "in_the_perfect_film_in_r²SCAN": {"C_Q_MHz": 4.76, "η": 0.14}, "C_Q_MHz": {"r²SCAN": 2.37, "LAK": 2.33, "HSE06": 2.43}, "η": {"r²SCAN": 0.68, "LAK": 0.66, "HSE06": 0.72}}, {"nucleus": "⁶⁷Zn of atom 55", "is": "the nearest metal to an H on metal", "neighbours": "O at 1.91, 1.93 and 2.08 Å; H at 1.61 Å; nearest metal Zn at 2.83 Å", "from_the_defect_Å": 1.61, "in_the_perfect_film": "O at 1.86, 1.87, 1.96 and 2.39 Å; nearest metal Ga at 2.71 Å", "moved_from_there_Å": 0.67, "in_the_perfect_film_in_r²SCAN": {"C_Q_MHz": 41.1, "η": 0.64}, "C_Q_MHz": {"r²SCAN": 21.8, "LAK": 22.2, "HSE06": 22.5}, "η": {"r²SCAN": 0.16, "LAK": 0.15, "HSE06": 0.17}}], "other_atoms_within_4_Å": {"columns": "the atom (and its neighbours), its distance from the defect in Å, C_Q in MHz in the perfect film in r²SCAN, the same here in r²SCAN, LAK and HSE06, and η here in r²SCAN", "rows": ["Zn 61 (3 O and 1 H, was 4 O) 1.72 -19.5 -16.8 -17.0 -17.4 0.42", "O 152 (InGaZn) 2.63 5.07 5.09 4.68 5.33 0.54", "O 89 (In2Zn2) 2.70 -1.62 -1.62 -1.47 -1.65 0.71", "O 153 (InGa2) 2.86 5.49 5.92 5.56 6.17 0.57", "O 139 (InGaZn) 2.89 4.75 4.99 4.53 5.21 0.60", "O 84 (In2Zn) 2.89 4.80 5.15 4.70 5.42 0.57", "Ga 46 (4 O) 2.99 12.2 19.3 19.3 19.8 0.45", "O 83 (GaZn2) 3.04 4.73 4.62 4.27 4.78 0.92", "In 16 (6 O) 3.11 186 212 209 222 0.92", "O 104 (In2Ga) 3.12 4.24 4.49 4.07 4.72 0.92", "Zn 50 (4 O) 3.14 -16.7 -16.4 -16.6 -17.1 0.34", "Zn 70 (4 O) 3.31 -18.9 -12.0 -12.1 -12.3 0.32", "O 126 (In2Ga) 3.48 4.71 4.82 4.28 5.13 0.55", "In 22 (5 O) 3.56 200 215 214 226 0.28", "Ga 26 (4 O) 3.65 14.1 -13.0 -12.9 -13.6 0.92", "O 92 (GaZn3) 3.66 1.92 -1.86 -1.85 -1.93 0.27", "O 129 (In2Ga, was In2Ga2) 3.84 -2.19 -2.65 -2.54 -2.72 0.63"]}, "run_times": ["r²SCAN ground state, with core levels and field gradients, in VASP, 2 runs (168 to 169 atoms): 797 to 1,159 s each on 16 vCPUs (AMD EPYC).", "LAK ground state, with core levels and field gradients, in VASP (169 atoms): 1,203 s on 16 vCPUs (Intel Xeon).", "HSE06 ground state, with core levels and field gradients, in VASP (169 atoms): 3,745 s on 16 vCPUs (AMD EPYC)."]}